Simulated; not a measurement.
{"formula": "Pb2ScTaO6", "space_group": "Fm-3m", "property": "elastic stiffness", "method": {"name": "r²SCAN, from the stresses under small strains with the atoms relaxed, at 0 K", "program": "dft", "known_error": "In our tests of r²SCAN on semiconductors and insulators without moments, the bulk modulus was typically 6% from the measured one (167 crystals), and the shear modulus 4%, mostly too high (57)."}, "notes": ["The values leave out spin–orbit coupling.", "The remaining notes are on the crystal's structure and ground state.", "A real form can lie above another if it is made at high pressure or temperature. DFT can also misrank two forms, as r²SCAN puts rutile above anatase, and hcp Co above bcc.", "In a wide-gap oxide of Ti, V, Nb, Ta, Mo or W, the gap in r²SCAN is typically 0 to 15% below the measured edge of absorption, by our tests.", "With spin–orbit coupling a gap in r²SCAN is usually too narrow, so it needn't be nearer the real one than the gap without."], "caution": "Some of these results are doubtful; see the notes after them.", "values": {"bulk_modulus_GPa": null, "shear_modulus_GPa": null, "young_modulus_GPa": null, "poisson_ratio": null, "elastically_stable": null, "elastic_constants_GPa": null, "density_g_per_cm3": 9.09}, "structure": {"cell": {"a": 8.132}, "sites": [["Pb", "8c", 0.25, 0.25, 0.25], ["Sc", "4a", 0, 0, 0], ["Ta", "4b", 0.5, 0.5, 0.5], ["O", "24e", 0.2563, 0, 0]], "relaxed_in": "r²SCAN", "starting_structure": "a calculated one from the Materials Project"}, "ground_state": {"method": "r²SCAN", "program": "dft", "energy_above_hull_meV_per_atom": 37, "magnetic_order": "none"}, "notes_on_the_results": {"notes": ["Two cells with opposite strains lie on average 0.37 meV per atom lower than they would if their stress were linear in the strain, so the stresses give no reliable elastic constants. That happens where the structure is a shallow saddle at 0 K, so that a small strain of either sign tips its atoms off their places.", "A linear fit to the stresses all the same gives, in GPa, C₁₁ = 300, C₁₂ = 84.2, C₄₄ = 41.7 (atoms relaxed under strains of about 1%). Hill's mean of those gives a bulk modulus of 156 GPa and a shear modulus of 61.7 GPa. These numbers may be far off, and don't count as results.", "The remaining notes are on the crystal's structure and ground state.", "Another structure of this formula, one from our own calculations in space group R3, lies 25 meV per atom below the crystal."]}, "run_times": {"this_property": ["r²SCAN relaxation in a fixed cell for the elastic constants, 2 runs (10 atoms, 5×5×5 k-mesh): 5 s (1 step) and 15 s (7 steps) on 4 vCPUs (AMD EPYC).", "r²SCAN relaxation in a fixed cell for the elastic constants (10 atoms, 5×5×5 k-mesh, 7 steps): 30 s on 16 vCPUs (Intel Xeon).", "Together these used 9.3 vCPU-minutes."]}}